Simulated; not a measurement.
{"formula": "ScWN3", "space_group": "P2_1/m", "property": "phonon spectrum", "method": {"name": "harmonic phonons by finite displacements in r²SCAN", "program": "The DFT code for the forces and phonopy 4.13 for the interpolation, with our own scripts for the force constants and sums", "known_error": "In our tests of r²SCAN on insulators without moments, the highest optical frequency at Γ, without any longitudinal shift, was typically 1.3% from the measured one (91 crystals) and the entropy at 298 K 1.2% (62), with nine in ten within about 6 and 4%, but one soft polar mode was 30% too low."}, "notes": ["The force constants are from frozen waves at 8 distinct wavevectors, on a superlattice that is at least 6 Å across.", "The LO–TO splitting is from Born charges and ε∞ found by perturbation theory with r²SCAN.", "The optical frequencies at Γ are without the shift of the longitudinal modes.", "On a superlattice under 10 Å across the displacements may be off by 5% or more, since it has few of the long waves on which they rest.", "The sums over the modes are given whether or not the crystal survives to each temperature, and leave out anharmonicity and thermal expansion.", "An instability between the calculated wavevectors could be missed, as could a weak one to a uniform strain.", "The Debye temperature is that of a Debye spectrum with the same mean frequency, and can lie far from the usual one, which rests on the sound waves.", "The dispersion's lines are in the reciprocal axes of the conventional cell, and run from Γ up to the wave that doubles the primitive cell. A point with * is interpolated, which is least sure for the lowest branches, and can make a real mode imaginary. At ζ = 0 the longitudinal modes have their shift for that direction. On a superlattice under 10 Å across, a low mode with * can be off by half or more, as one was in our test of HfVGe.", "Wavevectors q are in the reciprocal axes of the conventional cell.", "The values leave out spin–orbit coupling.", "The remaining notes are on the crystal's structure and ground state.", "The gap in r²SCAN is typically 20 to 30% too narrow, by our tests."], "values": {"has_imaginary_modes": false, "highest_frequency_cm-1": 998, "optical_frequencies_at_gamma_cm-1": [80, 109, 146, 154, 156, 232, 236, 275, 295, 302, 323, 335, 351, 384, 429, 434, 449, 512, 536, 615, 621, 633, 672, 740, 748, 926, 974], "highest_longitudinal_frequency_at_gamma_cm-1": 977, "frequencies_at_zone_boundary_cm-1": {"q = (0, 0, 1/2)": [28, 60, 66, 70, 81, 139, 168, 183, 230, 265, 276, 290, 302, 310, 327, 379, 406, 427, 435, 437, 545, 582, 622, 635, 652, 675, 738, 743, 974, 978], "q = (1/2, 0, 1/2)": [57, 70, 100, 102, 114, 131, 162, 167, 216, 239, 253, 329, 330, 368, 377, 378, 421, 430, 436, 438, 493, 496, 595, 606, 638, 739, 868, 891, 893, 935], "q = (1/2, 0, 0)": [61, 73, 84, 113, 116, 135, 150, 168, 204, 250, 281, 330, 335, 370, 372, 375, 406, 426, 428, 442, 491, 495, 606, 609, 640, 738, 881, 886, 896, 938], "q = (1/2, 1/2, 1/2)": [112, 112, 135, 135, 188, 188, 215, 215, 287, 287, 306, 306, 331, 331, 384, 384, 416, 416, 482, 482, 530, 530, 546, 546, 732, 732, 802, 802, 967, 967], "q = (0, 1/2, 0)": [112, 112, 133, 133, 199, 199, 208, 208, 273, 273, 286, 286, 344, 344, 353, 353, 419, 419, 456, 456, 526, 526, 582, 582, 735, 735, 768, 768, 974, 974], "q = (0, 1/2, 1/2)": [116, 116, 132, 132, 204, 204, 208, 208, 269, 269, 289, 289, 332, 332, 348, 348, 427, 427, 449, 449, 540, 540, 577, 577, 735, 735, 767, 767, 974, 974], "q = (1/2, 1/2, 0)": [121, 121, 142, 142, 184, 184, 215, 215, 275, 275, 319, 319, 327, 327, 384, 384, 419, 419, 477, 477, 527, 527, 550, 550, 732, 732, 802, 802, 967, 967]}, "dispersion_cm-1": {"(ζ, 0, 0)": {"ζ = 0": [0, 0, 0, 80, 109, 154, 156, 179, 232, 241, 275, 295, 302, 327, 351, 371, 384, 429, 434, 449, 517, 536, 615, 629, 633, 740, 748, 877, 936, 974], "ζ = 1/4*": [33, 49, 81, 98, 110, 144, 150, 199, 206, 222, 289, 300, 330, 335, 369, 383, 388, 427, 431, 448, 498, 524, 611, 614, 636, 739, 799, 885, 931, 956], "ζ = 1/2": [61, 73, 84, 113, 116, 135, 150, 168, 204, 250, 281, 330, 335, 370, 372, 375, 406, 426, 428, 442, 491, 495, 606, 609, 640, 738, 881, 886, 896, 938]}, "(0, ζ, 0)": {"ζ = 0": [0, 0, 0, 80, 109, 146, 156, 159, 232, 236, 275, 295, 311, 323, 335, 351, 384, 434, 441, 449, 512, 536, 615, 621, 672, 740, 748, 889, 926, 974], "ζ = 1/4*": [54, 78, 95, 133, 167, 172, 189, 244, 250, 261, 274, 284, 308, 309, 334, 371, 406, 418, 453, 467, 520, 540, 585, 589, 695, 749, 755, 831, 934, 998], "ζ = 1/2": [112, 112, 133, 133, 199, 199, 208, 208, 273, 273, 286, 286, 344, 344, 353, 353, 419, 419, 456, 456, 526, 526, 582, 582, 735, 735, 768, 768, 974, 974]}, "(0, 0, ζ)": {"ζ = 0": [0, 0, 0, 80, 109, 154, 156, 161, 232, 261, 275, 295, 302, 330, 351, 359, 384, 429, 434, 449, 536, 596, 615, 633, 646, 673, 740, 748, 974, 977], "ζ = 1/4*": [20, 33, 54, 73, 94, 146, 162, 175, 231, 263, 275, 293, 306, 316, 333, 382, 388, 428, 435, 444, 540, 589, 619, 634, 649, 674, 739, 745, 974, 978], "ζ = 1/2": [28, 60, 66, 70, 81, 139, 168, 183, 230, 265, 276, 290, 302, 310, 327, 379, 406, 427, 435, 437, 545, 582, 622, 635, 652, 675, 738, 743, 974, 978]}}, "density_of_states": {"bin_width_cm-1": 50, "percent_of_modes": [1, 5, 10, 7, 6, 9, 10, 6, 9, 5, 6, 5, 2, 1, 5, 3, 3, 1, 2, 4]}, "mean_frequency_cm-1": 417, "mean_frequency_by_element_cm-1": {"Sc": 265, "W": 189, "N": 544}, "debye_temperature_of_the_mean_frequency_K": 801, "widest_gap_cm-1": 0, "zero_point_energy_meV_per_atom": 77.6, "vibrational_free_energy_meV_per_atom": {"50 K": 77, "100 K": 76, "200 K": 68, "298 K": 54, "600 K": -25, "1000 K": -183}, "vibrational_entropy_J_per_K_mol_atoms": {"50 K": 1.2, "100 K": 4.2, "200 K": 11.1, "298 K": 17.4, "600 K": 31.7, "1000 K": 43.6}, "isochoric_heat_capacity_J_per_K_mol_atoms": {"50 K": 2.5, "100 K": 6.7, "200 K": 13.6, "298 K": 17.7, "600 K": 22.5, "1000 K": 24.0}, "isochoric_specific_heat_at_298_K_J_per_g_K": 0.327, "mean_on_site_force_constant_N_per_m": {"Sc": 208, "W": 685, "N": 288}, "rms_displacement_along_one_axis_at_298_K_Å": {"Sc": 0.071, "W": 0.063, "N": 0.08}, "rms_displacement_along_one_axis_at_0_K_Å": {"Sc": 0.041, "W": 0.027, "N": 0.054}, "rms_displacement_by_axis_at_298_K_Å": {"Sc": {"a": 0.07, "b": 0.063, "c": 0.078}, "W": {"a": 0.066, "b": 0.051, "c": 0.07}, "N": {"a": 0.08, "b": 0.073, "c": 0.087}}}, "structure": {"cell": {"a": 5.458, "b": 3.319, "c": 7.559, "beta": 99.1}, "sites": [["Sc", "2e", 0.2328, 0.25, 0.4198], ["W", "2e", 0.3237, 0.25, 0.8229], ["N", "2e", 0.0397, 0.25, 0.6559], ["N", "2e", 0.5338, 0.25, 0.654], ["N", "2e", 0.6948, 0.25, 0.0559]], "relaxed_in": "r²SCAN", "starting_structure": "a calculated one from the Alexandria database"}, "ground_state": {"method": "r²SCAN", "program": "dft", "energy_above_hull_meV_per_atom": 28, "magnetic_order": "none"}, "notes_on_the_results": {"notes": ["The zone's boundary is listed only where a wave doubles the cell. The softest mode there has 64% of its kinetic energy on W, 21% on Sc and 15% on N, and moves the atoms mostly along a.", "The spectrum has no gap wider than 6 cm⁻¹."]}, "run_times": {"this_property": ["r²SCAN single point, 21 runs (10 atoms, 192 k-points): 12 to 26 s each on 4 vCPUs (AMD EPYC), summing to 8.1 min.", "r²SCAN single point, 62 runs (20 atoms, 96 k-points): 13 to 45 s each on 16 vCPUs, summing to 19 min.", "r²SCAN DFPT permittivity and Born charges with their ground state (10 atoms, 168 k-points, further k-points of its own for the field's response): 38 s on 16 vCPUs (AMD EPYC).", "phonopy, phonon spectrum and thermal properties from given force constants (10 atoms): 4 s on 4 vCPUs (AMD EPYC).", "phonopy, phonon density of states from given force constants (10 atoms): 3 s on 4 vCPUs (AMD EPYC).", "phonopy, phonon dispersion from given force constants (10 atoms): 2 s on 4 vCPUs (AMD EPYC).", "Together these used 5.9 vCPU-hours."]}}